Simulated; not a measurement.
{"material": "amorphous SiO₂/largely crystalline HfO₂ with an oxide layer of 50% Dy and 50% Lu", "family": "dipole layers between amorphous silica and largely crystalline hafnia", "design": {"dopant": "Lu", "codopant": "Dy", "share": 50}, "added_cations_1e14_per_cm2": {"Dy": 3.63, "Lu": 3.63}, "method": "Learned potentials made this structure. NEP89 quenched the two films, and PET-MAD relaxed them, and then, with every mass set to 25 u, melted the middle of the stack at 5000 K, held it at 3200 K for 4.5 ps, cooled it to 1400 K in 9 ps and then to 100 K, and relaxed it. r²SCAN in our DFT code at 500 eV (PAW, Γ point, dipole correction) then relaxed it for up to 12 steps, towards 0.12 eV/Å. Atoms tagged 0 stayed where the potentials put them, and those tagged 2 moved as one body. The undoped stacks' and crystalline oxides' values were calculated beforehand in our DFT code, with the same PAW files. A threshold shift is the vacuum step of a blank, which is the same stack with a layer of HfO₂, less this stack's. The learned potential is poor for open 4f shells, so it melted Y in place of Dy, and only the DFT relaxation tells the two apart. There Dy is trivalent, with its 4f electrons held in the core, so their levels are left out of the gap.", "check_against_measurements": "This method missed its check: for six elements, differences between mean shifts were 0.32 V off, where 0.25 was allowed and predicting no change gives 0.44. That supports a large change's direction, and not its size. The other quantities are unchecked. Measured with Dy alone, in other stacks: about −0.25 V from a 1 nm cap, of which an unknown share reached the interface (Van Elshocht et al., Journal of Vacuum Science and Technology B 27, 209, 2009). No measured shift was compared for Lu.", "limits": "There is no silicon channel, gate metal or fixed charge, and the layer was put at the interface by hand. The potentials have no explicit long-range electrostatics. PET-MAD's energies favour large dipoles more than r²SCAN's do, so it probably exaggerates differences between layers. The slab's free faces can set its gap. The melt's height is fixed by an assumed volume for each oxide, which the added thickness mostly repeats.", "note": "This is one small glass. Its step scatters from glass to glass by 0.6 to 1.2 V, depending on the layer, so only the mean of many is a prediction. A state's shares are as our DFT code divides it among the atoms, and another division would give other shares.", "caution": "Some of these results are doubtful; see the notes after them.", "zero_of_the_shifts": "The blank only adds HfO₂ to HfO₂, which should shift nothing, yet its vacuum step lies 0.26 ± 0.05 V from that of the stack with no layer, for an unknown cause. So the zero of these shifts is unsure by about that much, and those from the blank were mostly more negative than the measured ones.", "threshold_shift_of_all_cells_V": {"mean": -0.386, "standard_error": 0.072, "cells": 128, "mean_from_the_stack_with_no_layer": -0.121}, "r2SCAN": {"vacuum_step_hafnia_less_silica_eV": -0.258, "slab_gap_eV": 4.184, "highest_filled_state_shares": {"O": 0.95, "Si": 0.0, "Hf": 0.04, "Dy": 0.0, "Lu": 0.0}, "lowest_empty_state_shares": {"O": 0.63, "Si": 0.14, "Hf": 0.16, "Dy": 0.05, "Lu": 0.02}, "threshold_shift_V": -1.018, "largest_force_left_eV_per_angstrom": 0.561, "dopants": {"Dy": {"effective_coordination_number": 5.34, "oxygen_bond_angstrom": 2.236, "share_of_its_oxygens_on_Si": 0.3, "share_of_its_oxygens_on_Hf": 0.75}, "Lu": {"effective_coordination_number": 5.38, "oxygen_bond_angstrom": 2.209, "share_of_its_oxygens_on_Si": 0.61, "share_of_its_oxygens_on_Hf": 0.5}}, "Si_O_Si_bridges": 42, "oxygens_on_one_Si": 13, "O_O_bonds": 0}, "structure_from_the_learned_potentials": {"cell_angstrom": [10.5, 10.5, 29.0], "elements": "O O O O O O Si O Si Si Si O O O O O Si Si Si O O O O O O Si Si Si O O O Si O O O O Si O O O O Si O O O O Si Si O O Si Si O O Si O O O O O Si Si Si Si O O O Si O O O Si O O Hf O O Hf Hf Hf O O O Hf O O O O Hf O O O Hf O O Hf O O O O Hf O Hf O O Hf O O O O O O Hf Hf Hf O Hf Hf O O O Hf Hf O Hf O O O Hf O Hf O O O O O O O O Hf Hf O O Hf O Dy Dy Lu O O Dy Lu O O Lu O O O O O Dy O Lu O", "tags": "01000110010010111010110110011101111010000110111101110000110000011010101022221112112112212212212122211122122221112211111112221112121121212122221111111111111111111111", "positions_angstrom": [[2.609, 7.785, 8.231], [7.953, 6.689, 9.677], [5.663, 5.964, 8.448], [4.306, 8.141, 6.283], [8.296, 1.01, 6.12], [8.084, 1.971, 11.687], [2.3, 9.952, 15.567], [8.242, 5.737, 7.443], [5.286, 4.387, 8.382], [8.704, 5.499, 10.506], [10.488, 8.053, 6.397], [6.395, 3.799, 7.373], [3.211, 3.27, 11.577], [2.153, 3.563, 5.663], [5.171, 3.601, 9.813], [1.209, 9.852, 9.607], [2.652, 4.741, 11.227], [8.825, 5.439, 5.957], [1.256, 8.209, 9.088], [3.838, 4.085, 7.72], [4.482, 1.192, 9.985], [3.831, 5.838, 11.297], [0.274, 1.742, 5.953], [0.771, 10.254, 16.155], [5.643, 9.456, 14.59], [6.728, 1.001, 6.45], [0.624, 3.317, 6.197], [4.371, 6.931, 12.408], [7.663, 10.1, 12.806], [9.429, 0.042, 10.73], [6.477, 1.127, 8.078], [5.643, 0.35, 9.224], [1.445, 5.367, 12.176], [6.774, 10.462, 10.351], [5.785, 3.001, 12.198], [6.797, 8.0, 7.467], [0.588, 3.662, 9.349], [1.538, 8.068, 5.879], [9.853, 0.628, 8.147], [2.889, 5.972, 6.208], [6.051, 10.086, 6.026], [0.537, 6.72, 11.894], [0.57, 2.073, 9.898], [4.785, 4.361, 5.303], [3.667, 6.642, 13.871], [1.89, 4.487, 9.811], [4.622, 2.517, 11.119], [10.495, 0.55, 9.609], [9.567, 6.902, 5.659], [9.803, 4.541, 9.799], [7.258, 9.525, 14.299], [7.949, 0.386, 11.409], [9.976, 4.324, 5.627], [4.895, 9.647, 8.348], [7.15, 6.618, 8.26], [6.222, 2.207, 5.466], [0.702, 7.632, 13.187], [1.046, 7.414, 10.482], [7.487, 4.775, 5.194], [0.604, 3.731, 7.752], [3.409, 4.463, 6.186], [5.507, 8.925, 7.029], [6.265, 3.812, 5.752], [7.356, 3.353, 12.172], [3.948, 8.399, 11.871], [0.049, 7.833, 8.049], [3.571, 5.366, 16.413], [2.859, 7.511, 6.648], [9.447, 6.275, 11.76], [9.984, 9.557, 6.048], [9.06, 10.335, 17.984], [9.77, 0.587, 6.541], [8.897, 3.67, 21.792], [1.904, 8.921, 21.799], [7.148, 10.335, 22.277], [3.648, 1.275, 23.806], [0.188, 4.813, 20.161], [3.697, 0.81, 18.376], [1.813, 3.429, 19.672], [5.399, 2.422, 23.38], [1.75, 4.724, 18.113], [3.785, 7.561, 19.943], [3.653, 8.966, 23.757], [2.251, 3.732, 16.334], [2.754, 8.382, 15.69], [1.9, 6.199, 21.989], [7.15, 6.526, 23.801], [0.06, 7.64, 19.763], [7.149, 5.085, 22.276], [1.9, 3.671, 21.795], [7.329, 2.453, 19.057], [5.402, 3.668, 21.793], [3.649, 10.334, 22.281], [8.83, 7.677, 17.9], [8.899, 8.919, 21.795], [5.366, 3.883, 16.172], [0.151, 6.525, 23.804], [5.398, 0.948, 21.992], [7.15, 1.276, 23.802], [7.105, 7.628, 19.784], [0.094, 6.312, 18.203], [1.993, 7.21, 18.239], [8.898, 2.422, 23.377], [3.651, 3.717, 23.751], [0.182, 6.973, 16.287], [1.902, 7.67, 23.381], [1.9, 0.949, 21.991], [0.149, 1.277, 23.804], [3.651, 6.524, 23.802], [2.516, 10.437, 14.009], [9.011, 4.908, 18.108], [3.581, 2.288, 19.849], [0.149, 10.336, 22.28], [3.65, 5.085, 22.275], [8.788, 8.894, 19.648], [6.347, 5.646, 15.637], [5.439, 3.381, 19.615], [3.656, 6.111, 18.453], [7.115, 4.778, 20.144], [1.908, 2.134, 17.788], [7.916, 10.382, 15.521], [5.4, 7.671, 23.377], [1.9, 2.422, 23.379], [0.149, 8.967, 23.755], [5.452, 8.816, 19.648], [3.737, 10.101, 20.149], [5.429, 4.754, 18.126], [8.899, 0.946, 21.989], [1.97, 8.582, 19.757], [5.398, 8.919, 21.792], [0.386, 0.652, 18.312], [7.171, 10.1, 20.166], [5.4, 6.197, 21.987], [10.468, 2.328, 19.414], [7.147, 8.968, 23.752], [5.408, 10.183, 18.113], [7.15, 3.719, 23.753], [5.011, 2.356, 17.789], [0.146, 3.718, 23.751], [0.149, 5.086, 22.277], [8.9, 7.671, 23.38], [8.9, 6.198, 21.99], [0.145, 10.148, 20.1], [8.867, 3.666, 19.68], [5.941, 6.769, 12.763], [9.498, 8.844, 16.129], [7.142, 6.197, 18.187], [7.502, 6.04, 13.827], [8.001, 8.067, 14.542], [6.277, 2.218, 15.571], [6.982, 0.99, 17.341], [1.661, 6.553, 14.766], [3.626, 4.8, 20.057], [3.79, 3.061, 15.204], [4.781, 7.562, 15.505], [4.261, 1.18, 12.358], [5.168, 7.411, 17.74], [1.065, 4.512, 15.149], [3.45, 0.398, 16.28], [2.032, 10.024, 18.369], [2.9, 10.158, 11.875], [7.57, 4.52, 11.042], [4.573, 1.146, 14.459], [7.848, 4.01, 13.53]]}, "structure_after_r2SCAN": {"cell_angstrom": [10.5, 10.5, 29.0], "elements": "O O O O O O Si O Si Si Si O O O O O Si Si Si O O O O O O Si Si Si O O O Si O O O O Si O O O O Si O O O O Si Si O O Si Si O O Si O O O O O Si Si Si Si O O O Si O O O Si O O Hf O O Hf Hf Hf O O O Hf O O O O Hf O O O Hf O O Hf O O O O Hf O Hf O O Hf O O O O O O Hf Hf Hf O Hf Hf O O O Hf Hf O Hf O O O Hf O Hf O O O O O O O O Hf Hf O O Hf O Dy Dy Lu O O Dy Lu O O Lu O O O O O Dy O Lu O", "tags": "01000110010010111010110110011101111010000110111101110000110000011010101022221112112112212212212122211122122221112211111112221112121121212122221111111111111111111111", "positions_angstrom": [[2.609, 7.785, 8.231], [7.975, 6.652, 9.664], [5.663, 5.964, 8.448], [4.306, 8.141, 6.283], [8.296, 1.01, 6.12], [8.237, 2.081, 11.574], [2.483, 9.928, 15.077], [8.242, 5.737, 7.443], [5.286, 4.387, 8.382], [8.758, 5.489, 10.48], [10.488, 8.053, 6.397], [6.395, 3.799, 7.373], [3.294, 3.449, 11.481], [2.153, 3.563, 5.663], [5.262, 3.6, 9.789], [1.271, 9.901, 9.487], [2.712, 4.894, 11.1], [8.825, 5.439, 5.957], [1.271, 8.253, 9.045], [3.838, 4.085, 7.72], [4.419, 1.236, 9.851], [3.865, 5.992, 10.868], [0.274, 1.742, 5.953], [0.981, 10.269, 15.685], [5.861, 9.358, 14.258], [6.728, 1.001, 6.45], [0.624, 3.317, 6.197], [4.547, 7.083, 11.926], [7.8, 10.225, 12.668], [9.487, 0.066, 10.649], [6.477, 1.127, 8.078], [5.624, 0.368, 9.202], [1.604, 5.576, 12.148], [6.782, 10.592, 10.33], [5.852, 2.895, 12.096], [6.797, 8.0, 7.467], [0.577, 3.65, 9.341], [1.538, 8.068, 5.879], [9.853, 0.628, 8.147], [2.889, 5.972, 6.208], [6.051, 10.086, 6.026], [0.606, 6.868, 11.872], [0.67, 2.069, 9.866], [4.785, 4.361, 5.303], [3.864, 6.832, 13.379], [1.782, 4.592, 9.803], [4.62, 2.55, 11.039], [10.562, 0.576, 9.564], [9.567, 6.902, 5.659], [9.68, 4.37, 9.773], [7.472, 9.426, 14.056], [8.035, 0.488, 11.298], [9.976, 4.324, 5.627], [4.895, 9.647, 8.348], [7.15, 6.618, 8.26], [6.222, 2.207, 5.466], [0.666, 7.747, 13.175], [1.098, 7.549, 10.47], [7.487, 4.775, 5.194], [0.604, 3.731, 7.752], [3.409, 4.463, 6.186], [5.507, 8.925, 7.029], [6.265, 3.812, 5.752], [7.371, 3.303, 12.235], [4.193, 8.544, 11.341], [0.049, 7.833, 8.049], [3.727, 5.648, 15.893], [2.859, 7.511, 6.648], [9.58, 6.308, 11.642], [9.984, 9.557, 6.048], [9.426, 10.3, 17.537], [9.77, 0.587, 6.541], [9.226, 3.732, 21.233], [2.233, 8.983, 21.24], [7.476, 10.396, 21.718], [3.976, 1.337, 23.247], [0.512, 4.863, 19.586], [4.011, 0.828, 17.843], [2.13, 3.411, 19.139], [5.728, 2.484, 22.821], [2.174, 4.707, 17.624], [4.057, 7.593, 19.458], [3.982, 9.028, 23.198], [2.809, 3.74, 15.893], [2.955, 8.398, 15.336], [2.229, 6.261, 21.43], [7.479, 6.587, 23.242], [0.345, 7.679, 19.306], [7.478, 5.146, 21.717], [2.229, 3.733, 21.236], [7.662, 2.485, 18.548], [5.731, 3.73, 21.234], [3.978, 10.396, 21.722], [9.181, 7.646, 17.389], [9.228, 8.981, 21.236], [6.13, 3.729, 15.591], [0.48, 6.587, 23.245], [5.727, 1.009, 21.433], [7.478, 1.338, 23.243], [7.423, 7.676, 19.249], [0.374, 6.279, 17.797], [2.246, 7.195, 17.802], [9.227, 2.484, 22.818], [3.98, 3.779, 23.192], [0.458, 6.746, 15.851], [2.23, 7.732, 22.822], [2.229, 1.011, 21.432], [0.478, 1.339, 23.245], [3.98, 6.585, 23.243], [2.496, 10.216, 13.485], [9.287, 4.89, 17.558], [3.909, 2.32, 19.31], [0.478, 10.398, 21.721], [3.979, 5.146, 21.716], [9.115, 8.901, 19.105], [6.613, 5.83, 15.245], [5.75, 3.414, 19.053], [3.939, 6.143, 17.981], [7.421, 4.832, 19.572], [2.284, 2.146, 17.27], [8.165, 10.103, 15.328], [5.729, 7.733, 22.818], [2.228, 2.484, 22.82], [0.478, 9.029, 23.196], [5.73, 8.802, 19.11], [4.057, 10.152, 19.604], [5.716, 4.702, 17.484], [9.228, 1.008, 21.43], [2.25, 8.63, 19.227], [5.727, 8.981, 21.234], [0.71, 0.662, 17.753], [7.47, 10.175, 19.532], [5.729, 6.258, 21.428], [10.786, 2.37, 18.838], [7.476, 9.03, 23.193], [5.623, 10.093, 17.518], [7.478, 3.78, 23.194], [5.415, 2.276, 17.278], [0.475, 3.78, 23.192], [0.478, 5.148, 21.718], [9.229, 7.733, 22.821], [9.229, 6.26, 21.43], [0.528, 10.195, 19.567], [9.173, 3.677, 19.136], [6.113, 6.827, 12.216], [9.914, 8.666, 15.534], [7.433, 6.219, 17.66], [7.61, 6.094, 13.361], [8.285, 7.994, 14.032], [6.73, 1.875, 15.156], [7.337, 0.808, 17.073], [1.988, 6.441, 14.441], [4.015, 4.831, 19.54], [4.45, 3.198, 14.793], [4.963, 7.491, 15.158], [4.219, 1.274, 12.182], [5.473, 7.411, 17.341], [1.576, 4.302, 14.668], [3.63, 0.47, 15.676], [2.358, 10.033, 17.806], [2.999, 10.213, 11.47], [7.67, 4.682, 11.362], [4.973, 1.077, 14.147], [7.545, 3.882, 13.744]]}, "notes_on_the_results": {"known_limit": "Where our DFT code holds a lanthanide's 4f shell in the core, it uses pslibrary's PAW files with an added f projector. That projector was set by agreement with VASP, so a repeat in VASP isn't wholly independent. "}, "run_times": ["melt and quench of 2 cells with the learned potential PET-MAD, 64 runs (164 atoms): 3,044 to 5,144 s each on 4 vCPUs (AMD EPYC).", "r²SCAN relaxation in our DFT code, 128 runs (164 atoms): 127 to 1,263 s each on 16 vCPUs (AMD EPYC, Intel Xeon).", "HSE06 single point in our DFT code, 4 runs (164 atoms): 567 to 900 s each on 16 vCPUs (AMD EPYC)."]}